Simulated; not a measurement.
{"material": "amorphous SiO₂/largely crystalline HfO₂ with an oxide layer of 50% Gd and 50% Ta", "family": "dipole layers between amorphous silica and largely crystalline hafnia", "design": {"dopant": "Gd", "codopant": "Ta", "share": 50}, "added_cations_1e14_per_cm2": {"Gd": 3.63, "Ta": 3.63}, "method": "Learned potentials made this structure. NEP89 quenched the two films, and PET-MAD relaxed them, and then, with every mass set to 25 u, melted the middle of the stack at 5000 K, held it at 3200 K for 4.5 ps, cooled it to 1400 K in 9 ps and then to 100 K, and relaxed it. r²SCAN in VASP at 420 eV (PAW, Γ point, dipole correction) then relaxed it for up to 12 steps, towards 0.12 eV/Å. Atoms tagged 0 stayed where the potentials put them, and those tagged 2 moved as one body. A threshold shift is the vacuum step of a blank, which is the same stack with a layer of HfO₂, less this stack's. The learned potential is poor for open 4f shells, so it melted Y in place of Gd, and only the DFT relaxation tells the two apart. There Gd is trivalent, with its 4f electrons held in the core, so their levels are left out of the gap. Our DFT code has no PAW file of Eu, Gd or Yb with 4f in the core, so VASP calculated these cells. The undoped ones are our DFT code's.", "check_against_measurements": "This method missed its check: for six elements, differences between mean shifts were 0.32 V off, where 0.25 was allowed and predicting no change gives 0.44. That supports a large change's direction, and not its size. The other quantities are unchecked. Measured with Gd alone, in other stacks: about −0.35 V from a cap of unknown dose, though +0.11 V without the gate's silicon overlayer (Caraveo-Frescas et al., Applied Physics Letters, 2012).", "limits": "There is no silicon channel, gate metal or fixed charge, and the layer was put at the interface by hand. The potentials have no explicit long-range electrostatics. PET-MAD's energies favour large dipoles more than r²SCAN's do, so it probably exaggerates differences between layers. The slab's free faces can set its gap. The melt's height is fixed by an assumed volume for each oxide, which the added thickness mostly repeats.", "note": "This is one small glass. Its step scatters from glass to glass by 0.6 to 1.2 V, depending on the layer, so only the mean of many is a prediction. A state's shares are of its weight inside VASP's PAW spheres, and another division would give other shares.", "zero_of_the_shifts": "The blank only adds HfO₂ to HfO₂, which should shift nothing, yet its vacuum step lies 0.26 ± 0.05 V from that of the stack with no layer, for an unknown cause. So the zero of these shifts is unsure by about that much, and those from the blank were mostly more negative than the measured ones. This layer's mean shift is negative from the blank and positive from the stack with no layer, so the calculation doesn't show which way it moves a threshold.", "threshold_shift_of_all_cells_V": {"mean": -0.164, "standard_error": 0.07, "cells": 128, "mean_from_the_stack_with_no_layer": 0.1}, "r2SCAN": {"vacuum_step_hafnia_less_silica_eV": -2.529, "slab_gap_eV": 3.28, "highest_filled_state_shares": {"O": 0.96, "Si": 0.0, "Hf": 0.0, "Gd": 0.03, "Ta": 0.0}, "lowest_empty_state_shares": {"O": 0.14, "Si": 0.0, "Hf": 0.48, "Gd": 0.01, "Ta": 0.37}, "threshold_shift_V": 1.383, "largest_force_left_eV_per_angstrom": 0.128, "dopants": {"Gd": {"effective_coordination_number": 4.94, "oxygen_bond_angstrom": 2.261, "share_of_its_oxygens_on_Si": 0.64, "share_of_its_oxygens_on_Hf": 0.41}, "Ta": {"effective_coordination_number": 4.69, "oxygen_bond_angstrom": 1.938, "share_of_its_oxygens_on_Si": 0.52, "share_of_its_oxygens_on_Hf": 0.43}}, "Si_O_Si_bridges": 36, "oxygens_on_one_Si": 24, "O_O_bonds": 0}, "structure_from_the_learned_potentials": {"cell_angstrom": [10.5, 10.5, 29.0], "elements": "O O O O O O O O O Si O O Si Si O Si Si Si O O O O O O O Si O O O O O Si O O O O O O O O O O Si Si Si O Si O O O Si O O O Si Si O O Si Si Si O Si O Si Si O O Si O Si Si O Hf O O Hf Hf Hf O O Hf Hf O O O O Hf O O O O Hf Hf Hf Hf Hf O O O O Hf Hf O O O Hf O Hf O O O Hf Hf O O Hf O O Hf O Hf O O O Hf Hf O O O O O O Hf O O O O O O O O O O O Gd Ta O O Gd O O O O O O O Ta Ta Gd O O O O Gd O O Ta", "tags": "011011101101010001010010001001110010000111001101111111010001000001001111211122121221111211221111112221122222122211212222221212211111221222121111111111111111111111111111", "positions_angstrom": [[2.528, 2.356, 7.585], [1.719, 9.213, 10.397], [9.333, 2.79, 17.767], [9.384, 2.866, 5.312], [9.067, 5.43, 9.549], [2.906, 6.841, 10.71], [3.751, 8.132, 13.25], [5.701, 1.542, 7.97], [7.4, 3.094, 10.733], [1.863, 7.647, 9.833], [9.777, 0.232, 5.582], [6.312, 10.136, 13.286], [1.121, 2.605, 8.359], [4.724, 0.501, 17.05], [4.651, 5.591, 5.042], [5.046, 5.304, 8.196], [5.757, 1.38, 6.357], [8.707, 9.666, 9.463], [10.267, 6.33, 7.398], [3.378, 10.064, 17.234], [6.161, 8.542, 7.7], [0.676, 4.146, 8.202], [4.991, 7.773, 16.303], [8.3, 8.687, 6.03], [2.06, 7.514, 8.183], [2.782, 2.344, 5.966], [5.284, 1.693, 10.431], [6.246, 7.569, 5.257], [6.214, 5.723, 7.165], [8.548, 8.092, 9.892], [0.409, 7.063, 10.25], [2.312, 7.897, 13.833], [2.756, 3.814, 5.278], [6.211, 10.37, 5.883], [2.531, 6.199, 17.199], [10.495, 1.789, 7.517], [9.468, 9.701, 8.036], [2.093, 6.323, 5.873], [4.251, 1.66, 5.744], [4.809, 9.767, 9.342], [1.226, 2.214, 9.889], [7.323, 0.029, 9.511], [6.706, 8.83, 6.203], [8.045, 3.649, 5.898], [5.76, 0.6, 9.319], [2.366, 3.72, 11.833], [3.29, 5.213, 5.861], [6.008, 7.963, 10.708], [9.669, 0.293, 13.086], [4.744, 6.793, 8.847], [5.81, 3.252, 10.656], [5.346, 4.246, 9.398], [9.705, 10.319, 10.582], [9.742, 5.722, 14.628], [1.117, 7.121, 6.912], [6.445, 0.724, 14.423], [1.428, 1.684, 5.317], [7.371, 4.934, 5.07], [9.78, 4.975, 8.164], [1.274, 2.646, 11.472], [6.162, 5.963, 5.559], [6.855, 2.518, 5.922], [9.676, 9.382, 6.466], [8.59, 4.231, 7.338], [10.389, 1.69, 5.886], [5.463, 8.217, 9.195], [3.717, 4.89, 7.391], [0.492, 8.458, 6.22], [8.626, 5.878, 13.397], [7.845, 4.463, 13.333], [9.474, 0.283, 14.687], [9.353, 6.776, 10.397], [3.582, 9.183, 23.958], [7.128, 4.223, 17.987], [10.307, 2.954, 20.245], [3.855, 2.972, 19.993], [1.832, 2.783, 23.528], [1.833, 8.032, 23.525], [1.094, 5.912, 15.652], [7.084, 6.742, 23.894], [3.559, 0.256, 20.174], [3.582, 5.368, 22.427], [5.333, 8.031, 23.526], [3.894, 7.646, 18.898], [0.267, 0.313, 20.203], [7.086, 4.778, 15.965], [7.09, 5.329, 20.26], [0.086, 0.118, 22.427], [0.091, 6.014, 20.252], [4.515, 3.909, 15.411], [0.08, 3.933, 23.951], [5.331, 9.498, 22.138], [1.765, 3.021, 20.203], [5.201, 1.56, 19.77], [5.328, 6.429, 19.807], [10.073, 9.056, 17.374], [8.305, 6.633, 16.092], [6.79, 7.812, 19.755], [0.083, 6.744, 23.894], [3.584, 1.493, 23.9], [1.833, 4.247, 22.136], [7.357, 9.41, 18.713], [1.863, 10.438, 19.052], [8.835, 9.502, 22.134], [1.835, 1.52, 21.946], [8.836, 6.773, 21.94], [8.832, 2.781, 23.52], [0.084, 9.185, 23.952], [8.912, 1.605, 19.729], [7.08, 3.931, 23.947], [5.329, 1.519, 21.94], [7.084, 1.492, 23.891], [8.725, 6.648, 19.857], [1.935, 6.509, 19.511], [5.332, 6.77, 21.942], [7.938, 0.645, 15.089], [5.331, 2.782, 23.521], [8.832, 4.25, 22.133], [8.838, 1.522, 21.938], [0.082, 5.367, 22.425], [1.835, 6.769, 21.942], [7.083, 0.115, 22.425], [9.245, 8.393, 19.193], [3.583, 3.934, 23.953], [1.64, 1.107, 12.077], [7.082, 5.367, 22.425], [3.583, 0.116, 22.431], [10.273, 7.028, 16.717], [6.431, 2.284, 13.91], [9.929, 9.449, 15.421], [5.342, 5.028, 18.259], [5.304, 0.493, 15.575], [1.836, 9.496, 22.134], [8.834, 8.034, 23.522], [0.712, 0.289, 17.35], [3.582, 6.742, 23.897], [0.083, 1.492, 23.897], [5.33, 4.248, 22.131], [3.549, 5.683, 20.414], [7.083, 9.183, 23.951], [7.044, 2.609, 19.223], [5.701, 10.431, 18.215], [7.934, 8.377, 16.966], [7.17, 0.289, 20.32], [1.813, 4.601, 18.989], [3.489, 5.437, 12.15], [3.433, 8.037, 17.03], [8.821, 0.188, 18.215], [1.265, 3.881, 16.28], [5.868, 8.076, 12.834], [10.319, 3.035, 11.991], [1.426, 8.491, 18.537], [4.552, 1.985, 17.677], [5.23, 3.899, 12.067], [5.292, 5.88, 13.602], [1.855, 2.072, 18.375], [10.306, 1.614, 15.269], [5.892, 4.237, 14.222], [0.693, 10.068, 11.756], [3.463, 3.941, 17.499], [7.693, 7.03, 14.142], [8.395, 5.723, 18.028], [2.116, 8.049, 15.486], [1.962, 6.249, 13.839], [8.403, 2.408, 12.39], [9.041, 6.468, 11.97], [1.151, 8.768, 13.088], [0.374, 2.254, 16.934]]}, "structure_after_r2SCAN": {"cell_angstrom": [10.5, 10.5, 29.0], "elements": "O O O O O O O O O Si O O Si Si O Si Si Si O O O O O O O Si O O O O O Si O O O O O O O O O O Si Si Si O Si O O O Si O O O Si Si O O Si Si Si O Si O Si Si O O Si O Si Si O Hf O O Hf Hf Hf O O Hf Hf O O O O Hf O O O O Hf Hf Hf Hf Hf O O O O Hf Hf O O O Hf O Hf O O O Hf Hf O O Hf O O Hf O Hf O O O Hf Hf O O O O O O Hf O O O O O O O O O O O Gd Ta O O Gd O O O O O O O Ta Ta Gd O O O O Gd O O Ta", "tags": "011011101101010001010010001001110010000111001101111111010001000001001111211122121221111211221111112221122222122211212222221212211111221222121111111111111111111111111111", "positions_angstrom": [[2.528, 2.356, 7.585], [1.652, 9.453, 10.124], [9.611, 2.946, 17.46], [9.384, 2.866, 5.312], [9.094, 5.508, 9.533], [2.993, 7.273, 10.722], [3.967, 8.475, 13.088], [5.701, 1.542, 7.97], [7.477, 3.075, 10.44], [1.886, 7.853, 9.766], [9.777, 0.232, 5.582], [6.701, 10.299, 12.98], [1.121, 2.605, 8.359], [4.997, 0.605, 16.706], [4.651, 5.591, 5.042], [5.046, 5.304, 8.196], [5.757, 1.38, 6.357], [8.739, 9.776, 9.462], [10.267, 6.33, 7.398], [3.64, 10.201, 16.927], [6.161, 8.542, 7.7], [0.676, 4.146, 8.202], [5.216, 7.982, 15.797], [8.3, 8.687, 6.03], [2.06, 7.514, 8.183], [2.782, 2.344, 5.966], [5.294, 1.674, 10.428], [6.246, 7.569, 5.257], [6.214, 5.723, 7.165], [8.644, 8.219, 9.943], [0.508, 7.128, 10.167], [2.51, 8.085, 13.516], [2.756, 3.814, 5.278], [6.211, 10.37, 5.883], [2.795, 6.349, 16.866], [10.495, 1.789, 7.517], [9.468, 9.701, 8.036], [2.093, 6.323, 5.873], [4.251, 1.66, 5.744], [4.806, 9.747, 9.345], [1.204, 2.191, 9.888], [7.308, 0.039, 9.482], [6.706, 8.83, 6.203], [8.045, 3.649, 5.898], [5.754, 0.583, 9.305], [2.587, 3.877, 11.5], [3.29, 5.213, 5.861], [6.104, 7.922, 10.646], [9.801, 0.412, 12.914], [4.739, 6.766, 8.886], [5.892, 3.202, 10.55], [5.282, 4.265, 9.428], [9.7, 10.598, 10.498], [9.993, 5.774, 14.418], [1.117, 7.121, 6.912], [6.725, 0.825, 14.175], [1.428, 1.684, 5.317], [7.371, 4.934, 5.07], [9.78, 4.975, 8.164], [1.446, 2.795, 11.406], [6.162, 5.963, 5.559], [6.855, 2.518, 5.922], [9.676, 9.382, 6.466], [8.59, 4.231, 7.338], [10.389, 1.69, 5.886], [5.474, 8.21, 9.181], [3.717, 4.89, 7.391], [0.492, 8.458, 6.22], [8.835, 5.913, 13.234], [8.039, 4.528, 13.065], [9.655, 0.386, 14.515], [9.458, 6.876, 10.318], [3.884, 9.361, 23.556], [7.441, 4.34, 17.656], [10.614, 3.086, 19.882], [4.157, 3.122, 19.597], [2.135, 2.96, 23.126], [2.135, 8.209, 23.124], [1.364, 6.05, 15.326], [7.387, 6.92, 23.493], [3.872, 0.41, 19.814], [3.884, 5.545, 22.026], [5.635, 8.208, 23.125], [4.228, 7.781, 18.482], [0.569, 0.465, 19.835], [7.36, 4.862, 15.699], [7.391, 5.491, 19.906], [0.388, 0.295, 22.025], [0.391, 6.174, 19.884], [4.755, 3.965, 15.128], [0.383, 4.11, 23.55], [5.634, 9.675, 21.736], [2.058, 3.168, 19.832], [5.507, 1.707, 19.382], [5.621, 6.584, 19.413], [10.404, 9.178, 17.082], [8.623, 6.741, 15.863], [7.102, 7.943, 19.371], [0.386, 6.921, 23.492], [3.886, 1.67, 23.498], [2.136, 4.424, 21.734], [7.668, 9.552, 18.362], [2.179, 10.586, 18.696], [9.137, 9.679, 21.732], [2.137, 1.698, 21.544], [9.138, 6.95, 21.538], [9.135, 2.958, 23.119], [0.386, 9.362, 23.55], [9.209, 1.749, 19.349], [7.382, 4.109, 23.546], [5.632, 1.696, 21.538], [7.386, 1.669, 23.489], [9.024, 6.799, 19.489], [2.229, 6.646, 19.114], [5.635, 6.947, 21.541], [8.13, 0.669, 15.001], [5.633, 2.959, 23.12], [9.134, 4.427, 21.731], [9.14, 1.699, 21.536], [0.384, 5.544, 22.024], [2.138, 6.946, 21.541], [7.385, 0.293, 22.024], [9.549, 8.546, 18.868], [3.885, 4.112, 23.552], [1.824, 1.286, 12.069], [7.384, 5.544, 22.024], [3.885, 0.294, 22.03], [10.583, 7.151, 16.443], [6.78, 2.382, 13.705], [10.18, 9.534, 15.154], [5.668, 5.182, 17.915], [5.482, 0.583, 15.201], [2.138, 9.673, 21.732], [9.136, 8.211, 23.121], [1.016, 0.417, 17.022], [3.885, 6.919, 23.496], [0.385, 1.67, 23.496], [5.632, 4.426, 21.73], [3.847, 5.849, 20.021], [7.386, 9.36, 23.549], [7.324, 2.728, 18.875], [6.009, 10.528, 17.836], [8.222, 8.483, 16.677], [7.467, 0.436, 19.946], [2.081, 4.741, 18.649], [3.785, 5.597, 11.742], [3.692, 8.187, 16.633], [9.136, 0.325, 17.876], [1.536, 4.027, 15.94], [6.089, 8.212, 12.772], [10.535, 3.254, 11.991], [1.74, 8.634, 18.216], [4.865, 2.086, 17.34], [5.429, 3.855, 11.998], [5.449, 5.974, 13.329], [2.157, 2.208, 18.028], [10.493, 1.73, 15.011], [6.104, 4.319, 13.913], [0.796, 10.308, 11.588], [3.775, 4.065, 17.18], [7.898, 7.051, 13.993], [8.727, 5.811, 17.717], [2.288, 8.201, 15.186], [2.234, 6.423, 13.526], [8.601, 2.419, 12.082], [9.254, 6.597, 11.885], [1.301, 8.923, 12.8], [0.658, 2.416, 16.613]]}, "run_times": ["melt and quench of 2 cells with the learned potential PET-MAD, 64 runs (168 atoms): 2,312 to 5,656 s each on 4 vCPUs (AMD EPYC, Intel Xeon).", "r²SCAN relaxation in VASP, 128 runs (168 atoms): 1,260 to 5,704 s each on 16 vCPUs (AMD EPYC, Intel Xeon).", "HSE06 single point in VASP, 4 runs (168 atoms): 2,047 to 4,325 s each on 16 vCPUs (AMD EPYC)."]}